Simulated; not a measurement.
{"formula": "Ir", "space_group": "P6_3/mmc", "property": "surface energy and work function", "of": {"face": "(1 0 -1 1)", "termination": "half a plane of Ir, with Ir at 0.95 Å and Ir at 1.14 Å beneath it as cut"}, "method": {"name": "r²SCAN on a slab", "program": "dft", "known_error": "In our r²SCAN tests, work functions were 0.2 eV too low on average and up to 0.7 (37 faces of 16 crystals), and five elements' mean surface energies within 21% of measurement; compounds' are untested."}, "notes": ["The surface stress is rough: in our test on one face of a metal, it went from 0.8 to 1.9 N/m with the mesh and the thickness.", "The cut leaves half of one plane on each side, and a face that ends in a whole plane can have very different values.", "The cut breaks 52.0 Ir–Ir (2.72 Å) bonds per nm², for the two new faces together.", "The slab is bare and stoichiometric. A learned potential (PET-OMat) chose its cut and starting positions, from which r²SCAN relaxed it. A reconstruction may have been missed, and no other thickness was tried.", "The values leave out spin–orbit coupling."], "caution": "The crystal's structure or ground state is in some doubt; see the notes after the results.", "structure": {"cell": {"a": 2.721, "c": 8.878}, "sites": [["Ir", "2a", 0, 0, 0], ["Ir", "2c", "1/3", "2/3", 0.25]], "relaxed_in": "r²SCAN", "starting_structure": "a calculated one from the Open Quantum Materials Database", "slab": {"atoms": 56, "thickness_A": 15.9, "surface_cell": {"a": 2.72, "b": 18.37, "gamma": 90.0}}}, "values": {"surface_energy_J_per_m2": 2.75, "work_function_eV": 5.42, "tensile_surface_stress_averaged_over_directions_N_per_m": 3.8, "outer_atoms_move_out_from_slab_middle_A": {"Ir": -0.2}}, "measured": ["Measured on Ir (phase not stated): work function 5.4 eV (value at 0 K, vacuum thermionic emission).", "Measured on Ir (fcc, Fm-3m): work function 5.3 eV (polycrystal).", "Measured on Ir (Fm-3m): work function 5.67 eV (one particular crystal face)."], "ground_state": {"method": "r²SCAN", "program": "dft", "energy_above_hull_meV_per_atom": 40, "magnetic_order": "none"}, "notes_on_the_results": {"notes": ["Another cut of this face gives 2.74 J/m², as the mean of its two sides.", "The remaining notes are on the crystal's structure and ground state.", "Another structure of this formula, a measured one (COD 9008470) in space group Fm-3m, lies 40 meV per atom below the crystal."]}, "run_times": {"this_property": ["The learned potential PET-OMat, first guess at the structure, which DFT may not use (4 atoms): 7 s on 4 vCPUs (AMD EPYC).", "The learned potential PET-OMat, screening and relaxations of candidate slabs, 3 runs (at most 112 atoms): from 24 s (1 face) to 81 s (14 faces) on 16 vCPUs (Intel Xeon), summing to 2.3 min.", "r²SCAN relaxation in a fixed cell (8 atoms, 196 k-points, cell with vacuum, 5 steps): 39 s on 4 vCPUs (Intel Xeon).", "r²SCAN relaxation in a fixed cell, 3 runs (cell with vacuum): from 28 s (28 atoms, 70 k-points, 6 steps) to 3.1 min (56 atoms, 28 k-points, 5 steps) on 16 vCPUs, summing to 4.6 min.", "r²SCAN single point, 5 runs: from 21 s (4 atoms, 3,200 k-points) to 2.1 min (8 atoms, 1,740 k-points) on 4 vCPUs (Intel Xeon), summing to 5.2 min.", "r²SCAN single point, 3 runs (cell with vacuum): from 27 s (28 atoms, 140 k-points) to 3.6 min (56 atoms, 60 k-points) on 16 vCPUs, summing to 7.0 min.", "Together these used 4.1 vCPU-hours.", "These runs were for 4 cuts of its faces together."]}}